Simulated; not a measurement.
{"formula": "Ac5Pu2S12", "space_group": "C2/m", "property": "orbital make-up of the electronic states", "method": {"name": "r²SCAN+rVV10, with Löwdin's projections of the states", "program": "our DFT code", "known_error": "In our tests on 61 crystals, our DFT code and VASP agreed within 0.05 eV on a centre and 1 point on a share nine times in ten, but another choice of orbitals often changes a share by 10 to 60% of itself, and typically moves a centre by 0.1 eV, or by 0.3 for an early metal's d and 0.7 for a metal's p."}, "notes": ["Our DFT code projects the states on free atoms' orbitals, made orthogonal by Löwdin's method, and our own script averages over energy, so counts and shares are approximate.", "A shell's centre is the mean energy of the middle 80% of its filled states, over all its element's atoms, and its marks are the means around their 10% and 90% points. Its count includes its share of the bonds, so a formally empty shell has one too.", "In reality the 5f states of Pu are much changed by spin–orbit coupling and by correlation, which are left out, so their figures are only a rough guide.", "The shares of the highest filled and the lowest empty state are means over any states that are degenerate with them. Those within 0.3 eV can differ, since a flatter band nearby can outweigh that state.", "The rest of the states lies in shells that aren't named, such as most elements' outer s, or in no orbital, as between the atoms. Most metals' empty p shells aren't projected on, so their neighbours' counts and shares take in part of that weight.", "The d shells of Ac and Pu are wide enough to take in part of the neighbours' states, so their weight in the filled states can be too high.", "The f shell of Ac is empty in the free atom, so its count is mixed in from other states, and its weight in the filled states depends much on the projection.", "The remaining notes are on the crystal's structure and ground state.", "A partly filled 5f shell has several states in r²SCAN, and a calculation can end in one that is up to 0.1 eV per atom above the lowest, with another gap and another ranking of the magnetic orders.", "r²SCAN puts the filled 5f levels of plutonium too high and the empty ones too low, so the real gap may be much wider than r²SCAN's.", "The ground state's band edges weren't searched for again with spin–orbit coupling, so its gap with that may be too wide. The ground state's two gaps alone don't show whether spin–orbit coupling has inverted the bands.", "With spin–orbit coupling a gap in r²SCAN+rVV10 is usually too narrow, unless the bands are inverted, so it needn't be nearer the real one than the gap without.", "r²SCAN+rVV10 can choose the wrong magnetic order, or give one to a crystal that really has none."], "caution": "The crystal's structure or ground state is in some doubt; see the notes after the results.", "values": {"filled_shells": {"Ac 6d": {"electrons_per_atom": 1.7, "centre_eV": null, "lower_mark_eV": null, "upper_mark_eV": -0.9}, "Ac 5f": {"electrons_per_atom": 0.5, "centre_eV": -2.38, "lower_mark_eV": -10.8, "upper_mark_eV": -0.5}, "Pu 6d": {"electrons_per_atom": 2.5, "centre_eV": null, "lower_mark_eV": null, "upper_mark_eV": -1.5}, "Pu 5f": {"electrons_per_atom": 5.0, "centre_eV": -1.35, "lower_mark_eV": -2.3, "upper_mark_eV": -0.4}, "S 3p": {"electrons_per_atom": 4.5, "centre_eV": -1.66, "lower_mark_eV": -3.0, "upper_mark_eV": -0.5}}, "shares_within_0.3_eV_of_the_valence_band_top_percent": {"S 3p": 63, "Pu 5f": 29, "Ac 5f": 3, "Ac 6d": 2, "the rest": 2}, "shares_within_0.3_eV_of_the_conduction_band_bottom_percent": {"Pu 5f": 69, "S 3p": 24, "Ac 6d": 2, "Pu 6d": 1, "Ac 5f": 1, "the rest": 3}, "shares_of_the_highest_filled_state_percent": {"S 3p": 53, "Pu 5f": 42, "Ac 5f": 2, "Ac 6d": 1, "the rest": 2}, "shares_of_the_lowest_empty_state_percent": {"Pu 5f": 77, "S 3p": 14, "Pu 6d": 5, "Ac 6d": 1, "Ac 5f": 1, "the rest": 3}, "other_spins_edge_below_the_valence_band_top_eV": 0.18, "other_spins_edge_above_the_conduction_band_bottom_eV": 0.35, "top_and_bottom_have_opposite_spins": true}, "structure": {"cell": {"a": 16.155, "b": 7.735, "c": 9.383, "beta": 107.44}, "sites": [["Ac", "2a", 0, 0, 0], ["Ac", "4i", 0.2985, 0, 0.139], ["Ac", "4i", 0.3093, 0, 0.6711], ["Pu", "4h", 0, 0.2498, 0.5], ["S", "4i", -0.0002, 0, 0.3125], ["S", "4i", 0.4978, 0, 0.3006], ["S", "8j", 0.1501, 0.2513, 0.0705], ["S", "8j", 0.1677, 0.2668, 0.5833]], "relaxed_in": "r²SCAN+rVV10", "starting_structure": "a calculated one from the Alexandria database"}, "ground_state": {"method": "r²SCAN+rVV10", "program": "our DFT code", "energy_above_hull_meV_per_atom": 140, "magnetic_order": "ferrimagnetic"}, "notes_on_the_results": {"notes": ["Part of Ac 6d lies far down, among the s bands, which pull its lower mark down to −11.3 eV, and can pull its centre too, which comes out at −3.31 eV, so neither is given as a value.", "Part of Pu 6d lies far down, among the s bands, which pull its lower mark down to −12.0 eV, and can pull its centre too, which comes out at −4.48 eV, so neither is given as a value.", "Energies are from the valence-band top, and states are counted down to −12 eV, or −17 for Ac 6d, Pu 6d and S 3p. A shell may have gaps between its marks, so its centre is a mean and needn't be a level. Weight in a distant band can pull a mark far out, and the centre too.", "The remaining notes are on the crystal's structure and ground state.", "The ground state's moments on plutonium are the spins alone, without the orbital moments that spin–orbit coupling brings. The real moments on plutonium, and their order, may be quite different, or they may vanish.", "In its magnetic order, a distortion shifts atoms by up to 0.06 Å, which is averaged out in the structure that is given."]}, "run_times": {"this_property": ["Our DFT code, r²SCAN+rVV10 single point with density of states (38 atoms, 5×5×5 k-mesh, 8×8×8 k-mesh for the density of states, spin-polarised): 54 min on 16 vCPUs (Intel Xeon)."]}}